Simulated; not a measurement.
{"formula": "K2CoF4", "space_group": "C2/m", "property": "orbital make-up of the electronic states", "method": {"name": "r²SCAN+U (U = 2.3 eV on Co), with Löwdin's projections of the states", "program": "our DFT code", "known_error": "In our tests on eleven compounds of Cr to Ni, VASP's U, which acts on other orbitals than our DFT code's, gave the d states 1 to 9 points more of the valence edge, in one made the lowest empty state another band's, and moved the d states' centre up by up to 0.4 eV and the anion's p down by up to 0.6 in the five where those were compared, while another choice of orbitals often changes a share by 10 to 60% of itself."}, "notes": ["Our DFT code projects the states on free atoms' orbitals, made orthogonal by Löwdin's method, and our own script averages over energy, so counts and shares are approximate.", "A shell's centre is the mean energy of the middle 80% of its filled states, over all its element's atoms, and its marks are the means around their 10% and 90% points. Its count includes its share of the bonds, so a formally empty shell has one too.", "What a shell has below the lowest energy that is counted, as in the 2s bands of N, O and F, is left out, so its count can be short.", "Energies are from the valence-band top, and states are counted down to −12 eV, or −17 for K 3p. A shell may have gaps between its marks, so its centre is a mean and needn't be a level. Weight in a distant band can pull a mark far out, and the centre too.", "The U lowers the filled states of the shell that it acts on and raises the empty ones, so these figures depend on its size.", "The shares of the highest filled and the lowest empty state are means over any states that are degenerate with them. Those within 0.3 eV can differ, since a flatter band nearby can outweigh that state.", "The rest of the states lies in shells that aren't named, such as most elements' outer s, or in no orbital, as between the atoms. Most metals' empty p shells aren't projected on, so their neighbours' counts and shares take in part of that weight.", "The remaining notes are on the crystal's structure and ground state.", "In our tests on five chlorides and bromides, the gap in r²SCAN with a U was up to 1.5 eV too narrow. We have tested no fluoride, whose gap may be several eV too narrow.", "r²SCAN+U can choose the wrong magnetic order, or give one to a crystal that really has none.", "With a U, an order of the d orbitals can distort a crystal far more than it really does."], "caution": "The crystal's structure or ground state is in some doubt; see the notes after the results.", "structure": {"cell": {"a": 5.738, "b": 5.749, "c": 7.132, "beta": 113.69}, "sites": [["K", "4i", 0.3528, 0, 0.7103], ["Co", "2a", 0, 0, 0], ["F", "4e", 0.25, 0.25, 0], ["F", "4i", 0.1527, 0, 0.3111]], "relaxed_in": "r²SCAN+U (U = 2.3 eV on Co)", "starting_structure": "a calculated one from the Materials Project"}, "values": {"filled_shells": {"K 3p": {"electrons_per_atom": 6.0, "centre_eV": -12.0, "lower_mark_eV": -12.1, "upper_mark_eV": -11.9}, "Co 3d": {"electrons_per_atom": 7.1, "centre_eV": -2.15, "lower_mark_eV": -5.2, "upper_mark_eV": -0.1}, "F 2p": {"electrons_per_atom": 5.8, "centre_eV": -3.54, "lower_mark_eV": -5.3, "upper_mark_eV": -2.2}}, "shares_within_0.3_eV_of_the_valence_band_top_percent": {"Co 3d": 85, "F 2p": 14, "the rest": 1}, "shares_within_0.3_eV_of_the_conduction_band_bottom_percent": {"Co 3d": 96, "F 2p": 3, "the rest": 1}, "shares_of_the_highest_filled_state_percent": {"Co 3d": 83, "F 2p": 16}, "shares_of_the_lowest_empty_state_percent": {"Co 3d": 96, "F 2p": 3, "the rest": 1}}, "ground_state": {"method": "r²SCAN+U", "program": "our DFT code", "energy_above_hull_meV_per_atom": 0, "magnetic_order": "antiferromagnetic"}, "notes_on_the_results": {"notes": ["The highest energy at which K 3p holds most of the states is −11.83 eV, and the next band begins 5.30 eV above that.", "The remaining notes are on the crystal's structure and ground state.", "The crystal's structure is within 0.1 Å of space group I4/mmm.", "The crystal's relaxation began in space group I4/mmm with 7 atoms in the primitive cell, and didn't keep that symmetry.", "The electrons with a U may settle in several states, and this is the lowest that a search found in this cell."]}, "run_times": {"this_property": ["Our DFT code, r²SCAN+U single point with density of states (14 atoms, 5×5×5 k-mesh, 1,210-point k-mesh for the density of states, spin-polarised): 56 s on 16 vCPUs (AMD EPYC)."]}}